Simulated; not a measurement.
{"formula": "Fe8Co2Ge", "space_group": "C2/m", "property": "electric field gradients and quadrupole couplings", "method": {"name": "r²SCAN", "program": "dft", "known_error": "In our tests on 74 crystals, none a known magnet or with a U, 83 quadrupole couplings lay typically 10% from the measured ones, but small ones can be far off, and in four salts with nearly degenerate d orbitals Fe's Mössbauer splittings were mostly 1.6 to 3 times too large."}, "notes": ["The gradients are for atoms at rest. Vzz is the tensor's principal value of largest size. A coupling is the size of eQVzz/h, for the isotope's tabulated quadrupole moment Q (Stone, IAEA, INDC(NDS)-0833, 2021). A site's number counts its element's sites in the structure's order.", "The gradients are those of the magnetic state, whose order, uneven filling of the orbitals or slight distortion can give a site a gradient or an asymmetry that the structure's symmetry forbids. Where it makes a site's atoms differ, the largest is given. An NQR line leaves out the hyperfine field of that order, which would split it.", "The remaining notes are on the crystal's structure and ground state.", "r²SCAN puts the magnetic metals Cr, Fe and Co too low in energy beside many of their compounds, so one that has been made can seem unstable, most of all where that element is among its competing phases.", "r²SCAN can give a metal moments that are too large, or that the real one lacks, and can choose the wrong order."], "caution": "Some of these results are doubtful; see the notes after them.", "structure": {"cell": {"a": 14.516, "b": 2.918, "c": 6.351, "beta": 105.54}, "sites": [["Fe", "4i", 0.0921, 0, 0.4498], ["Fe", "4i", 0.1811, 0, 0.9033], ["Fe", "4i", 0.3581, 0, 0.8154], ["Fe", "4i", 0.4546, 0, 0.2795], ["Co", "4i", 0.273, 0, 0.3654], ["Ge", "2a", 0, 0, 0]], "relaxed_in": "r²SCAN", "starting_structure": "a calculated one from the Alexandria database"}, "values": {"sites": {"Fe1": {"Vzz_1e21_V_per_m2": 2.02, "asymmetry": 0.01}, "Fe2": {"Vzz_1e21_V_per_m2": 1.91, "asymmetry": 0.21}, "Fe3": {"Vzz_1e21_V_per_m2": -4.01, "asymmetry": 0.77}, "Fe4": {"Vzz_1e21_V_per_m2": -4.53, "asymmetry": 0.75}, "Co": {"Vzz_1e21_V_per_m2": 2.2, "asymmetry": 0.95, "Vzz_axis": "along b", "isotope": "59Co", "quadrupole_coupling_size_MHz": 22.3, "highest_NQR_line_MHz": 4.32}, "Ge": {"Vzz_1e21_V_per_m2": 4.59, "asymmetry": 0.36, "isotope": "73Ge", "quadrupole_coupling_size_MHz": 21.8, "highest_NQR_line_MHz": 3.59}}}, "ground_state": {"method": "r²SCAN", "program": "dft", "energy_above_hull_meV_per_atom": 53, "magnetic_order": "ferromagnetic"}, "notes_on_the_results": {"notes": ["By Löwdin's projections, Co's d orbitals hold 7.72 electrons, and dxy + dx²−y² − (dxz + dyz)/2 − dz² is +0.05, with z along the axis of Vzz. These counts move charge from anions to cations, so they compare only between sites with like neighbours, and to about 0.03 electron. A positive imbalance makes Vzz more positive, but uneven p orbitals, which aren't counted, often outweigh it.", "At Fe1, Fe2, Fe3, Fe4 and Ge, a coarser mesh of k-points may change the gradient by up to a quarter, or by 0.04 × 10²¹ V/m² where it is small.", "Where the asymmetry is near 1, Vzz's sign and axis say little."]}, "run_times": {"this_property": ["r²SCAN single point with electric field gradients, 2 runs (11 atoms, spin-polarised): 69 s (756 k-points) and 2.9 min (1,728 k-points) on 16 vCPUs (AMD EPYC).", "r²SCAN single point (11 atoms, 756 k-points, spin-polarised): 1.7 min on 16 vCPUs (AMD EPYC).", "Together these used 92 vCPU-minutes."]}}